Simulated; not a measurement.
{"formula": "Mg2ZnTeO6", "space_group": "R3", "property": "dielectric response", "method": {"name": "r²SCAN perturbation theory, at 0 K", "program": "dft", "known_error": "In our tests against measurements, in r²SCAN, electronic permittivities of main-group and closed-shell compounds were typically 4% too high (65 crystals), and static ones under 20 were 4% off (85, mostly measured at room temperature)."}, "notes": ["The indices and the reflectance, at normal incidence, hold well below the gap and above the vibrations, and the polarisability is by Clausius and Mossotti's relation.", "Tensors have x along a and y in the plane of a and b, and a Born tensor is that of the atom at its site's listed position, with a row for each direction of the field. An element's sites are numbered in the structure's order.", "The listed frequencies are harmonic, at Γ and transverse, with each degenerate set given once. Stability away from Γ wasn't calculated.", "The static permittivity is for a cell that keeps its shape, so it leaves out any part from a piezoelectric strain.", "The values leave out spin–orbit coupling.", "The remaining notes are on the crystal's structure and ground state.", "The gap in r²SCAN is typically 20 to 30% too narrow, by our tests."], "values": {"static_permittivity": 11.6, "electronic_permittivity": 3.6, "ionic_permittivity": 8.0, "refractive_index": 1.9, "principal_refractive_indices": [1.898, 1.898, 1.898], "birefringence": 0.0, "reflectance_below_the_gap": 0.096, "electronic_polarisability_Å3_per_formula_unit": 11.8, "static_permittivity_tensor": [[9.34, 0, 0], [0, 9.34, 0], [0, 0, 16.1]], "electronic_permittivity_tensor": [[3.6, 0, 0], [0, 3.6, 0], [0, 0, 3.6]], "born_charges_e": [{"site": "Mg1", "mean": 2.01, "tensor": [[2.21, -0.08, 0], [0.08, 2.21, 0], [0, 0, 1.61]]}, {"site": "Mg2", "mean": 2.14, "tensor": [[2.04, 0.22, 0], [-0.22, 2.04, 0], [0, 0, 2.34]]}, {"site": "Zn", "mean": 2.51, "tensor": [[2.48, -0.31, 0], [0.31, 2.48, 0], [0, 0, 2.59]]}, {"site": "Te", "mean": 4.84, "tensor": [[4.87, 0.46, 0], [-0.46, 4.87, 0], [0, 0, 4.78]]}, {"site": "O1", "mean": -1.91, "tensor": [[-1.73, 0.13, 0.02], [0.24, -2.11, -0.48], [-0.02, -0.44, -1.89]]}, {"site": "O2", "mean": -1.92, "tensor": [[-1.77, 0.11, 0.22], [0.2, -2.12, -0.39], [0.33, -0.54, -1.88]]}], "infrared_active_frequencies_cm-1": [120, 191, 248, 270, 298, 307, 334, 393, 403, 417, 442, 447, 513, 535, 580, 637, 667, 706], "permittivity_that_each_adds": [2.41, 0.95, 0.19, 0.03, 0.15, 0.89, 0.32, 0.29, 0.02, 0.02, 1.01, 0.3, 0.84, 0.12, 0.04, 0.2, 0.2, 0.0], "other_optical_frequencies_cm-1": [], "highest_polar_longitudinal_frequency_cm-1": 749}, "structure": {"cell": {"a": 5.161, "c": 13.894}, "sites": [["Mg", "3a", 0, 0, 0], ["Mg", "3a", 0, 0, 0.49], ["Zn", "3a", 0, 0, 0.2162], ["Te", "3a", 0, 0, 0.6953], ["O", "9b", 0.001, 0.7099, 0.6043], ["O", "9b", 0.0299, 0.3351, 0.7639]], "relaxed_in": "r²SCAN", "starting_structure": "a calculated one from the Alexandria database"}, "ground_state": {"method": "r²SCAN", "program": "dft", "energy_above_hull_meV_per_atom": 25, "magnetic_order": "none"}, "notes_on_the_results": {"notes": ["Of the 8.00 that the ions add to the mean permittivity, 2.41 comes from the vibration at 120 cm⁻¹ (kinetic energy 74% Zn and 14% O), 1.01 from that at 442 cm⁻¹ (72% O and 22% Mg) and 0.95 from that at 191 cm⁻¹ (72% Zn, 15% O and 11% Te). The polar vibrations' mean frequency, weighted by what each adds and taken over inverse squares, is 188 cm⁻¹.", "The lowest optical vibration's kinetic energy is 74% Zn and 14% O, and the highest one's 100% O."]}, "run_times": {"this_property": ["r²SCAN DFPT Γ-point phonons, permittivity and Born charges with their ground state (10 atoms, 98 k-points, further k-points of its own for the field's response): 21 s on 16 vCPUs (AMD EPYC)."]}}